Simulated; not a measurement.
{"property": "adsorption energy", "adsorbate": "CCTBA", "adsorbate_name": "dicobalt hexacarbonyl tert-butylacetylene", "adsorbate_formula": "C12H10Co2O6", "surface": "bare C54-TiSi₂(001)", "series": ["Adsorption of CCTBA on bare silicides and aluminides, changing the compound"], "definition": "The energy of the slab with one adsorbate, less those of the relaxed clean slab and the free adsorbate, so that a negative one means binding. It has no zero-point, thermal or spin–orbit term.", "method": "Plane-wave PAW DFT, with a dipole correction and Gaussian smearing of 0.2 eV, extrapolated to none. r²SCAN+rVV10 relaxed the slabs at a cutoff of 570 eV with a shifted 2×2 mesh, and their energies are single points with a Γ-centred 3×3 mesh. rev-vdW-DF2, vdW-DF2 and optB88-vdW each relaxed the lowest structure and its references again, with no search of its own (so a looser form may be lower in it) and with the slab scaled to its own lattice, at 510 eV (570 for vdW-DF2 and optB88-vdW). The free adsorbate is in a box, at Γ with 0.01 eV of smearing, relaxed from a conformer that the learned potential OrbMol chose. The DFT code's cutoffs are the middle of a smooth edge, and its single points have its search for lower electronic states. The slab's runs have no spin, and that with the adsorbate was tested for a magnetic state.", "slab": "The slab was cut from the bulk crystal, with 4 atomic layers. The lowest 2 are held at the bulk's places. Its cell has 32 Ti and 64 Si, and one adsorbate on one side, which is 0.64 per nm².", "search": "The learned potential PET-MAD with D3 and another learned potential proposed poses from 240 starts and 64 further moves. DFT took a few steps in 14 trials, and went on to relax 2. The search was for the whole molecule, and didn't look for its reactions, whose products may lie much lower. A further search with PET-MAD, from 80 more starts, let the molecule's ligands slip on its metal, and DFT's trials include its best whole poses. Starts were put in contact, so a barrier may lie between the gas and a structure here.", "known_errors": "This sort of face wasn't checked against measurements. On others r²SCAN+rVV10 mostly bound small adsorbates too strongly, with mean errors of 23% for atoms, radicals and CO on bare metals, 31% for other molecules there and 41% on bare conducting compounds. Against the RPA on its own structures, on Cu, Ru, Mo and TiN, r²SCAN+rVV10 bound molecules more strongly by 0.42 eV on average (44%, in 38 cases), and atoms and radicals by 0.45 eV (12%, in 17). rev-vdW-DF2 did so by 21% and 13%. In 70 random cases, two searches that were at least as thorough as this one differed by over 0.05 eV in five (by up to 1.2 eV, or about 50%), and in a sixth only one of them found a minimum with the molecule whole. So a lower structure is missed in a few per cent or more. In 25 cases, 1.3 to 2 times the area moved the energy by 0.02 eV on average (1%), and 0.19 at most. On ten metallic faces two more held layers moved CO's and O's energies by 0.06 eV on average (2%), and by 0.13 at most.", "notes": ["This four-layer slab takes a slight (2×1) distortion, which is calculated and not a measured one.", "The energies here count from a higher, metastable form."], "doubts": ["Some of these results are doubtful; see the notes after them."], "adsorption_energy_eV": {"r²SCAN+rVV10": -4.92, "rev-vdW-DF2": -4.75, "vdW-DF2": null, "optB88-vdW": -4.64}, "why_null": {"vdW-DF2": "The slab doesn't keep its form in that functional, where atoms of the clean one moved by up to 1.0 Å."}, "agreement": "The 3 functionals agree on the sign. They span 0.28 eV, or 6% of r²SCAN+rVV10's value.", "in_r²SCAN+rVV10": {"geometry": {"about": "A bond here is a distance within 0.4 Å of the sum of two covalent radii, or 0.3 Å with H.", "binding": "4 of its O are each bonded to 1 Ti of the surface; 1 of its C is bonded to 1 Ti of the surface; 4 of its C are each bonded to 2 Si and 1 Ti of the surface; 2 of its Co are each bonded to 1 Si of the surface; 1 of its H is bonded to 1 Ti of the surface. Within the adsorbate 1 Co–Co bond opened.", "bonds_to_the_surface": {"adsorbate O (which had bonds to 1 C) to surface Ti": {"ang": [1.91, 1.95, 1.99, 1.99], "bond_index_ICOBI": [0.67, 0.6, 0.56, 0.56]}, "adsorbate C (which had bonds to 1 C, 1 H and 2 Co) to surface Ti": {"ang": [2.04], "bond_index_ICOBI": [0.59]}, "adsorbate C (which had bonds to 1 Co and 1 O) to surface Ti": {"ang": [2.18, 2.19, 2.21, 2.22], "bond_index_ICOBI": [0.32, 0.3, 0.32, 0.31]}, "adsorbate Co (which had bonds to 5 C and 1 Co) to surface Si": {"ang": [2.35, 2.36], "bond_index_ICOBI": [0.21, 0.18]}, "adsorbate C (which had bonds to 1 Co and 1 O) to surface Si": {"ang": [1.91, 1.93, 2.0, 2.01, 2.02, 2.12, 2.14, 2.18], "bond_index_ICOBI": [0.75, 0.71, 0.71, 0.62, 0.68, 0.5, 0.49, 0.45]}, "adsorbate H (which had bonds to 1 C) to surface Ti": {"ang": [2.07], "bond_index_ICOBI": [0.08]}}, "height_of_its_lowest_C_over_the_outermost_Si_and_Ti_ang": 1.24, "its_most_changed_bonds_free_and_adsorbed_ang": {"Co–Co": [[2.445, 3.189]], "Co–C": [[1.749, 1.967], [1.749, 1.941], [1.787, 1.945], [1.784, 1.908]], "C–O": [[1.141, 1.346], [1.142, 1.317], [1.144, 1.3], [1.143, 1.297]]}, "largest_move_in_the_slab_but_for_H_ang": {"Si": 0.4}, "shortest_distance_to_its_periodic_images_ang": 5.35}, "parts_of_the_energy_eV": {"straining_the_slab": 0.87, "straining_the_adsorbate": 9.64, "between_its_periodic_images_without_the_slab": -0.02, "joining_the_two_in_those_shapes": -15.41}, "rVV10's_term_within_the_whole_eV": -1.17, "bader_charges_e": {"net_on_the_adsorbate's_atoms": -6.49, "at_its_closest_bonds_before_and_after": {"adsorbate C (which had bonds to 1 C, 1 H and 2 Co)": [-0.32, -0.72], "adsorbate O (which had bonds to 1 C)": [-1.19, -1.11], "adsorbate Co (which had bonds to 5 C and 1 Co)": [0.66, 0.6], "adsorbate H (which had bonds to 1 C)": [0.1, 0.04]}}, "dipole_of_the_free_adsorbate_debye": 2.81, "work_function_clean_and_covered_eV": [3.84, 4.5], "d_band_centre_of_the_clean_site_from_the_fermi_level_eV": {"Ti": 0.97}, "other_relaxed_structures": [{"binding": "3 of its O are each bonded to 1 Ti of the surface; 1 of its C is bonded to 1 Ti of the surface; 2 of its C are each bonded to 2 Si and 1 Ti of the surface; 1 of its Co is bonded to 1 Si of the surface; 1 of its C is bonded to 2 Si of the surface; 1 of its H is bonded to 1 Ti of the surface.", "closest_bonds": ["adsorbate O (which had bonds to 1 C) to surface Ti, 1.86 Å", "adsorbate O (which had bonds to 1 C) to surface Ti, 1.92 Å"], "energy_from_the_same_zero_eV": -4.52}], "structure": {"about": "In Å, from the slab's nearest atom, with z along the outward normal.", "cell_ang": [[12.547, 0.0, 0.0], [-1.763, 12.492, 0.0], [0.0, 0.0, 30.0]], "adsorbate": ["C 2.38 -3.28 4.65", "C 0.91 -2.86 4.52", "C 0.04 -4.12 4.63", "C 0.54 -1.88 5.63", "C 0.69 -2.26 3.15", "C 0.88 -2.70 1.89", "Co 1.98 -1.07 2.04", "C 2.63 -0.19 3.41", "O 3.08 0.41 4.28", "C 1.35 0.55 1.27", "O 1.48 1.77 1.76", "C 3.73 -1.59 1.40", "O 4.87 -1.21 1.91", "Co -1.01 -2.18 2.05", "C -2.08 -3.68 1.36", "O -3.18 -4.12 1.90", "C -2.12 -1.82 3.36", "O -2.86 -1.60 4.19", "C -1.46 -0.54 1.10", "O -2.25 0.39 1.67", "H 2.53 -3.78 5.61", "H 3.05 -2.42 4.62", "H 2.66 -3.97 3.85", "H 0.28 -4.84 3.84", "H 0.22 -4.61 5.59", "H -1.03 -3.89 4.56", "H 1.15 -0.98 5.58", "H -0.51 -1.58 5.57", "H 0.70 -2.34 6.61", "H 1.27 -3.70 1.53"], "nearest_atoms_of_the_slab": ["Si 0.00 0.00 0.00", "Ti -2.94 0.54 -0.11", "Ti 1.74 2.19 -0.12", "Ti 5.31 -0.92 -0.01", "Ti -3.77 -4.11 0.00", "Si -1.06 -4.68 -0.04", "Si -2.09 -2.07 -0.05", "Si 3.58 -3.01 -0.03", "Ti 0.82 -2.56 -0.15", "Si 2.71 -0.37 -0.08", "Si 1.68 -5.26 -0.16", "Si 6.06 -3.47 -0.22", "Si -1.12 2.88 -0.24", "Si -2.82 -6.71 -0.16", "Si -2.34 -0.71 -2.29", "Si 4.46 1.57 -0.21", "Si -4.59 -1.65 -0.22", "Si 2.15 0.88 -2.29", "Ti -1.44 -3.29 -2.23", "Si 0.80 4.83 -0.14", "Si -3.70 3.25 -0.15", "Ti 2.99 -1.73 -2.25", "Si -5.46 -6.29 -0.20", "Si 0.26 -1.18 -2.23", "Si 1.29 -3.88 -2.28", "Si 3.40 4.44 -0.22"]}}, "as_the_other_functionals_relaxed_it": {"rev-vdW-DF2": {"lattice_longer_by_percent": 0.6, "bond_from_its_O_to_Ti_ang": 1.93}, "optB88-vdW": {"lattice_longer_by_percent": 1.0, "binding": "4 of its O are each bonded to 1 Ti of the surface; 1 of its C is bonded to 1 Ti of the surface; 4 of its C are each bonded to 2 Si and 1 Ti of the surface; 2 of its Co are each bonded to 1 Si of the surface; 1 of its H is bonded to 1 Ti of the surface. Within the adsorbate 1 Co–Co bond opened. Within the slab 1 Si–Si bond formed.", "bond_from_its_O_to_Ti_ang": 1.93}}, "orbital_levels_from_the_vacuum_eV": {"about": "An empty level within 1.2 eV of the vacuum is left out.", "r²SCAN+rVV10": {"free_adsorbate": {"highest_filled": -6.08, "lowest_empty": -3.33}}}, "notes_on_the_results": {"doubts": ["It counts as whole, but has 1 Co–Co bond stretched by over 18%, and so has gone part of the way to a reaction."]}, "runs_below": "They are those on the slab with its adsorbate, and any that ran out of memory. The references' had like inputs, and are left out with their warnings. The first steps were stopped after six on purpose, which the DFT code can call a failure.", "run_times": ["relaxations with a learned potential, and not DFT (126 atoms): 50 s on one shared H100.", "search for poses with the learned potential PET-MAD-S 1.6.0 and D3, 2 runs (126 atoms): 2,162 to 2,323 s each on 16 vCPUs (AMD EPYC).", "r²SCAN+rVV10 first steps from several poses in the DFT code, 4 runs (126 atoms): 550 to 2,990 s each on 8 vCPUs (AMD EPYC, Intel Xeon).", "r²SCAN+rVV10 relaxation, 2 runs (126 atoms): 758 to 901 s each on 8 vCPUs (AMD EPYC).", "r²SCAN+rVV10 single point (126 atoms): 1,272 s on 32 vCPUs (Intel Xeon).", "r²SCAN+rVV10 single point (126 atoms): 543 s on 16 vCPUs (Intel Xeon).", "rev-vdW-DF2 relaxation (126 atoms): 297 s on 8 vCPUs (AMD EPYC).", "rev-vdW-DF2 single point (126 atoms): 191 s on 16 vCPUs (Intel Xeon).", "vdW-DF2 relaxation (126 atoms): 694 s on 8 vCPUs (AMD EPYC).", "vdW-DF2 single point (126 atoms): 102 s on 16 vCPUs (AMD EPYC).", "optB88-vdW relaxation (126 atoms): 903 s on 8 vCPUs (AMD EPYC).", "optB88-vdW single point (126 atoms): 291 s on 16 vCPUs (Intel Xeon)."]}